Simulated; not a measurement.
{"step": "H2* + Cl* → HCl* + H*", "covered_by": "Cl*, 14 in the cell, or 8.8 a nm²", "face": "MnP-type RhSi(011)", "about": "Part of a network of reactions for the thermal atomic layer deposition of RhSi on itself. The slab was cut from the crystal at rev-vdW-DF2's lattice (a = 5.570, b = 3.107, c = 6.393 Å), and is 7.0 Å thick, with its lowest 50% of atoms held and Si outermost. In rev-vdW-DF2 it had the lowest surface energy of 38 endings of 9 low-index faces that aren't polar, each in its smallest cell, at chemical potentials midway between those of the film's equilibria with its two neighbouring solids. In rev-vdW-DF2's tests of this slab with Cl, CO and an adatom, a finer k-mesh than the energies' moved an energy of adsorption by up to 0.02 eV (1.2%), and more held layers by 0.05 eV (3.8%), where the percentages are of those energies' mean size. The film is taken to be this form of the crystal, though it may grow in another, or be amorphous.", "method": "Plane-wave PAW DFT in our DFT code. rev-vdW-DF2 made the structures and vibrations, from starts that learned potentials proposed, and r²SCAN+rVV10, optB88-vdW and RPBE are single points on those structures. optB88-vdW is close kin to rev-vdW-DF2, so their agreement shows little. RPBE has no dispersion, so it binds large fragments too weakly, to the slab and to each other. A star marks what is adsorbed. Energies are electronic, with no zero-point energy unless they say so. PET-MAD ran with D3 dispersion. The slab is Rh48Si48, with its lowest 48 atoms held, in a cell of 1.58 nm² by 22.5 Å, with a dipole correction. Its k-mesh is 2×2 shifted for structures and 2×2 shifted for energies, which are extrapolated from a Gaussian smearing of 0.2 eV. Each energy had a search for lower electronic states. rev-vdW-DF2's also tested for a magnet, and the other methods have spin only where it found one. In a bond or a structure the slab's atoms are marked (s) and the layer's (l), and z is from the slab's highest atom under the layer alone. Atoms count as bonded within 1.22 times the sum of their covalent radii plus 0.1 Å, and hollows of different stacking aren't told apart. Wavenumbers are with the slab held still, so by the reduced mass the stretch of a bond to one of its atoms is too low, by up to about half where that atom is much the lighter. The layer is held still too, so the stretch of a heavy atom's bond to one of its light atoms can be several times too low. The layer's copies are spectators, and whatever the equation names is added to them. Every structure has that same count, which stay whole on the slab but are arranged anew, and its energy is taken against the layer alone, as its own search arranged it, which needn't be the lowest way. What is added can squeeze the spectators into the rest of a small cell, which can cost more than on a wide face at this coverage. Only a metal atom that is added, bare or in a complex, may bond to spectators, and not if one of its ligands is their like. Any other bond to one counts as another species, and so as another step. Whether such a layer would form, or last at a process's temperature, isn't tested here. Each reactant and product is at its lowest found, in a cell of its own with the whole layer. But H2* was sought by landing the free molecule, so a lower form may lie behind a barrier. A path may pass through such a form, and the values still count from the given one.", "the_layer_alone_in_rev-vdW-DF2": {"copies_by_their_bonds": {"Cl to 1 Si": 8, "Cl to 2 Rh": 6}}, "search": "The learned potential PET-MAD began 18 scans and 40 guesses with the bonds half made, tried tops in 64 further arrangements of the spectators, and refined the lowest. DFT tried 2 of its lowest paths, and a lower one may exist. Moves between sites, of the spectators too, are taken to be faster than the step.", "known_errors": ["Against 15 barriers of small molecules on Ru, Rh, Ir and NiAl, derived from measurements (three are those of functionals that match molecular beams, one of them RPBE), the mean absolute error was 0.41 eV (46% of the mean size) in rev-vdW-DF2, 0.50 (55%) in r²SCAN+rVV10, 0.35 (39%) in optB88-vdW and 0.16 (18%) in RPBE. On average rev-vdW-DF2 put the 7 from the gas 0.56 eV (77%) too low, the 5 splittings on the surface 0.29 eV (31%) too low and the 3 recombinations 0.28 eV (22%) too high. In rev-vdW-DF2, 29 differences between them of over 0.2 eV (0.87 on average) were 58% off, and 86% had the right sign. So rev-vdW-DF2 missed our pass mark (0.2 eV and 25%, with differences under 50% off and 85% right in sign). RPBE met it. Trends between faces are barely tested. No measured case had a halogen, a precursor or a large ligand, or was on Mo or a silicide.", "That check is of clean faces. Among spectators only two values were checked, water's binding among O on Ru and CO's barrier to burning among O on Rh (with 0.44 of a layer, against the measured 0.5), and the mean absolute error was 0.18 eV (20% of the mean size) in rev-vdW-DF2, 0.33 (37%) in r²SCAN+rVV10, 0.18 (21%) in optB88-vdW and 0.27 (30%) in RPBE. These are too few for a pass.", "A lower arrangement may exist. A fragment that is no step's reactant has seldom had such a start.", "Of 161 random states and tops on covered faces, a search twice as long from another seed found one lower by over 0.1 eV for 29 (18%), by 1.12 eV at most, and only a higher one for 25. It found one for 1 of the 2 that had none.", "In 14 random cases with no spin in the narrower cells, VASP's r²SCAN+rVV10 gave the saddles' heights over their two ends within 0.008 eV of this program's on average (1.0% of their mean size), and 0.04 eV at worst."], "outcome": "The top is a saddle that was converged on DFT's forces, with a negative curvature along its mode. DFT relaxations from its two sides gave the structures before and after it. Those could stop at 0.05 eV/Å, so either may be a shelf and no true minimum.", "top_above_the_reactants_eV": {"covered": {"rev-vdW-DF2": 0.69, "r²SCAN+rVV10": 0.71, "optB88-vdW": 0.71, "RPBE": 0.63, "range": "0.08 eV, 12% of their mean size (0.02 eV without RPBE)"}, "clean": {"rev-vdW-DF2": 1.01, "r²SCAN+rVV10": 1.01, "optB88-vdW": 1.09, "RPBE": 1.13}}, "top_above_the_products_eV": {"covered": {"rev-vdW-DF2": 0.65, "r²SCAN+rVV10": 0.75, "optB88-vdW": 0.66, "RPBE": 0.69, "range": "0.10 eV, 15% of their mean size (0.10 eV without RPBE)"}, "clean": {"rev-vdW-DF2": 0.23, "r²SCAN+rVV10": 0.24, "optB88-vdW": 0.27, "RPBE": 0.26}}, "reaction_energy_eV": {"covered": {"rev-vdW-DF2": 0.04, "r²SCAN+rVV10": -0.03, "optB88-vdW": 0.06, "RPBE": -0.06, "range": "0.12 eV, of values near zero (0.09 eV without RPBE)", "signs": "differ, but only by RPBE's"}, "clean": {"rev-vdW-DF2": 0.79, "r²SCAN+rVV10": 0.77, "optB88-vdW": 0.82, "RPBE": 0.87}}, "rise_of_the_top_from_the_clean_face_eV": {"rev-vdW-DF2": 0.47, "r²SCAN+rVV10": 0.5, "optB88-vdW": 0.55, "RPBE": 1.15, "range": "0.68 eV, 102% of their mean size (0.08 eV without RPBE)", "signs": "agree"}, "rates": {"about": "By transition-state theory, at kT/h over the highest in free energy of the top and the two sides, with no tunnelling, diffusion or count of equivalent paths. Where two fragments meet, a constant is per site, and is to be multiplied by both coverages. The adsorbate's atoms vibrate harmonically on a rigid slab, with imaginary modes and those under 50 cm⁻¹ raised to that, which understates the entropy of what is loosely bound. They leave out the layer's own vibrations and the entropy of its arrangements.", "°C": [200, 300, 400], "forward": {"rev-vdW-DF2_zero_point_change_to_the_top_eV": -0.11, "rev-vdW-DF2_prefactor_over_the_top_at_300_°C_per_s": "6.6e+12", "log10_rate_constant_per_s": {"rev-vdW-DF2": [6.6, 7.7, 8.5], "r²SCAN+rVV10": [6.4, 7.5, 8.3], "optB88-vdW": [6.3, 7.5, 8.3], "RPBE": [7.2, 8.2, 8.9], "range": [0.9, 0.7, 0.6], "range_without_RPBE": [0.3, 0.2, 0.2]}}, "backward": {"rev-vdW-DF2_zero_point_change_to_the_top_eV": -0.08, "rev-vdW-DF2_prefactor_over_the_top_at_300_°C_per_s": "4.7e+12", "log10_rate_constant_per_s": {"rev-vdW-DF2": [6.6, 7.7, 8.5], "r²SCAN+rVV10": [5.6, 6.9, 7.7], "optB88-vdW": [6.5, 7.6, 8.4], "RPBE": [6.1, 7.3, 8.1], "range": [1.0, 0.8, 0.8], "range_without_RPBE": [1.0, 0.8, 0.8]}}}, "in_rev-vdW-DF2": {"apart": {"H2*": "H to 1 Rh (×2)", "Cl*": "Cl to 2 Rh", "HCl*": "Cl to 1 Rh", "H*": "H to 1 Rh"}, "along_the_path": {"before": {"eV_against_the_top_on_the_structures_mesh": -0.66, "parting_H1–H2_Å": 0.97, "forming_H2–Cl3_Å": 3.29, "bonded": "H to 1 Rh (×2); Cl to 2 Rh"}, "top": {"eV_against_the_top_on_the_structures_mesh": 0.0, "parting_H1–H2_Å": 1.03, "forming_H2–Cl3_Å": 1.67, "bonded": "H to 1 Rh; Cl to 1 Rh"}, "after": {"eV_against_the_top_on_the_structures_mesh": -0.56, "parting_H1–H2_Å": 3.28, "forming_H2–Cl3_Å": 1.33, "bonded": "H to 1 Rh; Cl to 1 Rh"}}, "at_the_top": {"bonds_to_the_slab_Å": {"H1–Rh(s)": [1.7], "Cl3–Rh(s)": [2.48]}, "own_bonds_Å": {"H2–Cl3": 1.67}, "bader_charge_e": -0.24, "bader_charges_e": {"H1": -0.14, "H2": 0.27, "Cl3": -0.37}, "work_function_eV": {"the_layer_alone": 6.07, "with_it": 6.01}, "wavenumbers_cm-1": "853i 121 153 236 396 654 800 1137 1616", "to_the_nearest_spectators_Å": ["H1–Cl(l) 3.02", "Cl3–Cl(l) 3.17", "Cl3–Cl(l) 3.22"], "structure_Å": "H1 0.00 0.00 0.57; H2 0.41 0.93 0.75; Cl3 1.00 2.39 1.30; Rh(s) 0.59 -0.35 -0.99; Rh(s) 2.20 2.14 -0.86; Cl(l) 0.34 -2.63 2.02; Cl(l) -2.03 2.96 2.05; Cl(l) 2.81 -0.17 2.05"}}, "notes": ["H2* is bound differently on the clean face (no bond to the slab), so the two faces' values are of unlike states.", "HCl* is bound differently on the clean face (no bond to the slab), so the two faces' values are of unlike states."], "run_times": ["a search for a fragment's layers with the learned potential PET-MAD (116 atoms): 2,883 s on 16 vCPUs (AMD EPYC).", "anneals by molecular dynamics, and relaxations with a learned potential, and not DFT (110 atoms): 41 s on one shared H100.", "relaxations with a learned potential, and not DFT (110 atoms): 1 s on one shared H100.", "rev-vdW-DF2 relaxation of a slab in our DFT code, 4 runs (110 atoms): 100 to 126 s each on 16 vCPUs (AMD EPYC).", "rev-vdW-DF2 single point on a slab in our DFT code, with a search for lower electronic states, 3 runs (110 to 113 atoms): 50 to 362 s each on 16 vCPUs (AMD EPYC, Intel Xeon).", "a search for a fragment's poses with the learned potential PET-MAD (98 atoms): 205 s on 16 vCPUs (AMD EPYC).", "a search for a step's saddles with the learned potential PET-MAD, 2 runs (99 to 113 atoms): 1,784 to 1,945 s each on 16 vCPUs (AMD EPYC, Intel Xeon).", "a search for a fragment's poses among spectators with the learned potential PET-MAD (112 atoms): 855 s on 16 vCPUs (AMD EPYC).", "rev-vdW-DF2 search for a saddle and its ends in our DFT code, with the learned potential PET-MAD choosing the steps (113 atoms): 1,035 s on 16 vCPUs (Intel Xeon).", "r²SCAN+rVV10 single point on a slab in our DFT code, with a search for lower electronic states, 2 runs (110 to 113 atoms): 178 to 469 s each on 16 vCPUs (AMD EPYC, Intel Xeon).", "optB88-vdW single point on a slab in our DFT code, with a search for lower electronic states, 2 runs (110 to 113 atoms): 42 to 51 s each on 16 vCPUs (AMD EPYC, Intel Xeon).", "RPBE single point on a slab in our DFT code, with a search for lower electronic states, 2 runs (110 to 113 atoms): 31 to 32 s each on 16 vCPUs (AMD EPYC).", "rev-vdW-DF2 force constants of an adsorbate by finite differences in our DFT code (113 atoms): 323 s on 16 vCPUs (AMD EPYC)."]}